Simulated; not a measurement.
{"formula": "Cu6NbVTe8", "space_group": "P-42m", "property": "point defect", "of": {"defect": "Te vacancy", "site": ["Te", "4n", 0.252, 0.252, 0.3745]}, "method": {"name": "r²SCAN+rVV10 supercell at one k-point, searched from several starting structures in PBEsol, corrected for its size, and set against HSE06's band edges", "program": "VASP 6.6.1, with our DFT code for the band edges and the permittivity, our DFT code for the search for higher spins, and pydefect 0.10.1 for the correction", "known_error": "Seven anion vacancies' levels were 0.6 eV from measured ones on average; formation energies were 0.5 eV off for Schottky and Frenkel pairs, nearly all in halides, and a like calculation of neutral oxygen vacancies was 0.8 eV off."}, "notes": ["The remaining notes are on the crystal's structure and ground state.", "r²SCAN+rVV10 puts Cu's and Ag's filled d levels too high, so such a compound's gap is typically 0.6 to 1.1 eV too narrow, and can close."], "caution": "Some of these results are doubtful; see the notes after them.", "structure": {"cell": {"a": 5.877, "c": 11.739}, "sites": [["Cu", "2e", 0.5, 0, 0], ["Cu", "2f", 0.5, 0, 0.5], ["Cu", "2g", 0, 0, 0.2506], ["Nb", "1a", 0, 0, 0], ["V", "1c", 0, 0, 0.5], ["Te", "4n", 0.252, 0.252, 0.3745], ["Te", "4n", 0.2606, 0.2606, 0.8691]], "relaxed_in": "r²SCAN+rVV10", "starting_structure": "a guess, made by putting other elements into another crystal's structure, and relaxing or resizing it with learned potentials"}, "values": {"host_band_gap_eV": 1.35, "stable_charges": [1, 0], "further_charges_may_be_stable": true, "transition_levels": [{"charges": "+1/0", "above_valence_band_eV": 0.45, "below_conduction_band_eV": 0.9}], "formation_energy_with_fermi_level_at_valence_band_top_eV": {"+1": 2.41, "0": 2.87}, "formation_energy_with_fermi_level_in_mid_gap_eV": 2.87, "growth_for_these_energies": {"favours_the_defect": "most", "chemical_potentials_from_elements_at_0_K_eV": {"Te": -0.29}, "in_equilibrium_with": ["elemental Cu", "solid Cu₃NbTe₄ from the Materials Project", "solid VTe₂ (structure by analogy)"]}, "opposite_growth": {"chemical_potentials_from_elements_at_0_K_eV": {"Te": 0.0}, "in_equilibrium_with": ["elemental Te"], "adds_to_formation_energy_eV": 0.29}, "unpaired_electrons": {"+1": 1, "0": 2}, "capture_of_a_carrier": {"charge_before": 1, "captures": "electron", "zero_phonon_line_eV": 0.9, "relaxation_energy_eV": 0.05, "mean_phonon_energy_meV": null, "huang_rhys_factor": null, "classical_barrier_to_nonradiative_capture_eV": null, "emission_peak_if_radiative_eV": 0.84, "emission_width_at_300_K_eV": 0.12}}, "ground_state": {"method": "r²SCAN+rVV10", "program": "our DFT code", "energy_above_hull_meV_per_atom": 0, "magnetic_order": "none"}, "notes_on_the_results": {"notes": ["Charges from +2 to 0 were calculated, in a supercell of 64 atoms whose images lie 11.8 Å apart. There, at one mean-value k-point, away from Γ, VASP relaxed eight defect structures with PBEsol, and then, with r²SCAN+rVV10, the best at each charge that the defect held. A relaxation stops, often at its first step in the second functional, once it is predicted to gain under 4 meV more in the first or 8 meV in the second, and that gain is counted. One that runs out of steps may have up to 50 meV left. The size correction (after Kumagai and Oba) uses a static permittivity of 10.5 to 10.6 by axis. Of two sites it is on the one that is lowest at a charge of +2, by 0.17 eV in PBEsol. Its other charges were started only there, and on another site its levels may differ.", "Aligned by the mean electrostatic potential, HSE06's valence-band top lies 0.33 eV below r²SCAN+rVV10's, and its conduction-band bottom 0.23 eV above r²SCAN+rVV10's, whose gap is 0.79 eV with the supercell's settings. These values leave out spin–orbit coupling, which narrows the ground state's gap by 0.08 eV. Unless it is said below, a deep level stays put while those edges move, so its depth changes by that edge's shift.", "At a charge of +1, with one unpaired electron and 68% of the atoms' spin on one V, its 3 nearest Cu (at first 2.55 Å away) move about 0.4 Å outwards, and its nearest V (at first 2.56 Å away) moves about 0.2 Å outwards. At a charge of 0, with two unpaired electrons and 80% of the atoms' spin on one V, its 3 nearest Cu (at first 2.55 Å away) move about 0.5 Å outwards, and its nearest V (at first 2.56 Å away) moves about 0.2 Å outwards.", "Where a closed shell's last filled and first empty orbitals lay close in energy and were at least partly localised, our DFT code relaxed it in r²SCAN+rVV10 both without spin and as a triplet. For the charge of 0, where they lay 0.91 eV apart, the triplet was then relaxed in VASP too, and there it lies 0.40 eV lower than the closed shell, and so takes its place. No state with opposed spins and no net moment was sought.", "At a charge of +1 the defect can capture an electron from the conduction-band bottom, which frees 0.90 eV. The atoms then move, and give 0.05 eV to phonons, so the emission peaks at 0.84 eV. They relax too little within the cell for the phonons' energy to be told from noise, but by a classical estimate the band is 0.12 eV wide at half its height at 300 K. As it came, that energy is 19 meV, for a Huang–Rhys factor of 2.8, which is only for information. The two states' parabolas cross 3.3 eV up, which is the classical barrier to capture without light. Any error in HSE06's gap passes into these energies. With so little relaxation the barrier can't be told from noise either. In our tests in GaN, this method's emission peaks were 0.15 to 0.9 eV too low.", "No run was made at a negative charge, since the search stops where PBEsol shows no level of the defect's own for more electrons, so such a state isn't ruled out.", "This method gives each carrier all of its band edge's move from r²SCAN to HSE06, or none of it, though a carrier may really take a part. Carriers in a wide orbital are given all of it, which raises the calculated state by 0.7 eV at a charge of +2, and may be too much. So the energy at a charge of +2 turns on that, and isn't settled.", "These numbers aren't settled, and are only for information. With the Fermi level at the valence-band top, the formation energy came out at 3.97 eV at a charge of +2.", "Each charge's spin was chosen at a k-point that splits degenerate levels, and in PBEsol unless another came close there or a triplet was run as above, so a higher one may be the true one."]}, "run_times": {"this_property": ["Our DFT code, r²SCAN single point, 2 runs (16 atoms): 22 s (32 k-points) and 39 s (100 k-points) on 4 vCPUs (AMD EPYC).", "Our DFT code, r²SCAN single point with band energies (16 atoms, 64 k-points, bands at 59 k-points): 23 s on 16 vCPUs (AMD EPYC).", "Our DFT code, r²SCAN single point with band energies, 2 runs (16 atoms): 32 s (64 k-points, bands at 13 k-points) and 33 s (75 k-points, bands at 4 k-points) on 4 vCPUs (AMD EPYC).", "Our DFT code, HSE06 single point with band energies (16 atoms, 75 k-points, bands at 5 k-points): 3.9 min on 32 vCPUs (AMD EPYC).", "Our DFT code, r²SCAN DFPT Γ-point phonons, permittivity and Born charges with their ground state (16 atoms, 64 k-points, further k-points of its own for the field's response): 2.1 min on 16 vCPUs (AMD EPYC).", "pydefect, finite-size charge corrections, 9 runs: 2 to 4 s each on 4 vCPUs, summing to 26 s.", "Our DFT code, r²SCAN+rVV10 relaxation of a supercell's atoms, to compare its spins, 2 runs (63 atoms, 1 k-point): 2.2 min (2 steps) and 15 min (spin-polarised, 6 steps) on 4 vCPUs (Intel Xeon).", "Its runs, timed or not, include those on the perfect crystal, and any on an element, but not those behind its hull of competing phases."]}}